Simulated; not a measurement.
{"formula": "Ca2Au2InAl3", "space_group": "Cm", "property": "relaxed structure and formation energy", "method": {"name": "r²SCAN", "program": "our DFT code", "known_error": "On alloys and other crystals with few anions or none in our tests, it missed measured formation enthalpies by 0.05 eV per atom and volumes by 1.5% on average. Its competing phases and elements may have used any of our builds. Put on one zero, their energies agreed within 0.13 meV per atom in nine of ten, but about one magnetic run in fifty ended in another state."}, "notes": ["A learned potential took the relaxation's first steps, and DFT finished it. No distortion of lower symmetry was looked for, except any that an order of spins or orbitals brings, so the crystal may be unstable against one.", "The values with spin–orbit coupling rest on a further run, with no atom moved. All the others leave it out. In our tests on six compounds, our DFT code and VASP differed by 0.01 eV per atom on average in the coupling's effect on the formation energy.", "The hull is built from a list of measured and predicted phases of these elements, in the same method. Most of those were relaxed by a learned potential and then loosely by DFT, which in a few left the potential's cell as it was.", "In our tests the cohesive energies of 22 transition metals missed by 0.4 eV per atom on average, and a compound carries its elements' errors in proportion.", "The states at the Fermi level are averaged over about 0.1 eV.", "A label such as Ca1 counts that element's sites, in the structure's order.", "The formation energy is relative to fcc Ca, fcc Au, tetragonal In and fcc Al.", "Our list of phases has no other structure of this formula, so none was compared."], "structure": {"cell": {"a": 10.521, "b": 4.41, "c": 7.193, "beta": 90.42}, "sites": [["Ca", "2a", 0, 0, 0], ["Ca", "2a", 0.1455, 0, 0.515], ["Au", "2a", 0.2794, 0, 0.004], ["Au", "2a", 0.8548, 0, 0.5289], ["In", "2a", 0.4459, 0, 0.3125], ["Al", "2a", 0.4298, 0, 0.709], ["Al", "2a", 0.71, 0, 0.8217], ["Al", "2a", 0.7238, 0, 0.2065]], "relaxed_in": "r²SCAN", "before_relaxation": {"source": "a calculated one from the Open Quantum Materials Database", "space_group": "Cm", "cell": {"a": 10.56, "b": 4.457, "c": 7.201, "beta": 90.7}, "sites": [["Ca", "2a", 0, 0, 0], ["Ca", "2a", 0.1495, 0, 0.517], ["Au", "2a", 0.2807, 0, 0.0025], ["Au", "2a", 0.8576, 0, 0.5329], ["In", "2a", 0.4501, 0, 0.3128], ["Al", "2a", 0.4363, 0, 0.7105], ["Al", "2a", 0.7071, 0, 0.8226], ["Al", "2a", 0.7255, 0, 0.2082]]}}, "values": {"formation_energy_eV_per_atom": -0.62, "energy_above_hull_meV_per_atom": 33, "cohesive_energy_eV_per_atom": 3.64, "band_gap_eV": 0.0, "states_at_fermi_level_per_eV_per_atom": 0.29, "unenhanced_sommerfeld_coefficient_mJ_per_K2_per_mol_of_atoms": 0.69, "density_g_per_cm3": 6.67, "volume_Å3_per_atom": 20.86, "magnetic_order": "none", "formation_energy_with_spin_orbit_eV_per_atom": -0.643, "band_gap_with_spin_orbit_eV": 0.0, "states_at_fermi_level_with_spin_orbit_per_eV_per_atom": 0.3, "dimensions_of_bonding": 3, "is_polar": true, "nearest_neighbours_Å": {"Au–Al": 2.61, "Au–In": 2.82, "Ca–Au": 2.94}, "neighbours": {"Ca1": "3 Au (1 at 2.94 and 2 at 3.20 Å), 8 Al at 3.12 to 3.54 Å, 2 In at 3.20 Å and 1 Ca at 3.82 Å [1 more Au at 3.71 Å]", "Ca2": "3 Au (1 at 3.06 and 2 at 3.12 Å), 7 Al at 3.19 to 3.46 Å, 3 In (2 at 3.37 and 1 at 3.49 Å) and 1 Ca at 3.82 Å [1 more Au at 3.78 Å]", "Au1": "5 Al (3 at 2.66 and 2 at 2.71 Å), 1 In at 2.82 Å and 3 Ca (1 at 2.94 and 2 at 3.20 Å)", "Au2": "4 Al (1 at 2.61, 2 at 2.67 and 1 at 2.69 Å), 2 In at 2.87 Å and 3 Ca (1 at 3.06 and 2 at 3.12 Å)", "In": "3 Au (1 at 2.82 and 2 at 2.87 Å), 4 Al (1 at 2.86, 1 at 3.03 and 2 at 3.30 Å) and 5 Ca (2 at 3.20, 2 at 3.37 and 1 at 3.49 Å)", "Al1": "3 Au (1 at 2.66 and 2 at 2.67 Å), 1 In at 2.86 Å, 3 Al (1 at 3.05 and 2 at 3.30 Å) and 5 Ca (2 at 3.12, 1 at 3.29 and 2 at 3.46 Å)", "Al2": "3 Au (1 at 2.61 and 2 at 2.66 Å), 4 Al (1 at 2.77, 1 at 3.05 and 2 at 3.30 Å) and 5 Ca (2 at 3.19, 1 at 3.30 and 2 at 3.38 Å)", "Al3": "3 Au (1 at 2.69 and 2 at 2.71 Å), 1 Al at 2.77 Å, 3 In (1 at 3.03 and 2 at 3.30 Å) and 5 Ca (2 at 3.24, 1 at 3.27 and 2 at 3.54 Å)"}, "lowest_mixture_of_other_formulas": [{"formula": "Ca2Au3Al4", "space_group": "Pnma", "share_of_atoms": 0.562, "formation_energy_eV_per_atom": -0.687, "structure_is_by_analogy": true}, {"formula": "CaAuAl2", "space_group": "Cmcm", "share_of_atoms": 0.25, "formation_energy_eV_per_atom": -0.62, "structure_is_by_analogy": true}, {"formula": "CaIn2", "space_group": "P6_3/mmc", "share_of_atoms": 0.188, "formation_energy_eV_per_atom": -0.594, "structure_is_from": "the Materials Project"}], "energy_above_that_mixture_meV_per_atom": 33}, "notes_on_the_results": {"notes": ["No moments survive from a start with parallel spins."]}, "run_times": {"relaxation_and_ground_state": ["The learned potential PET-MAD, first guess at the structure, which DFT may not use (8 atoms): 13 s on 4 vCPUs (AMD EPYC).", "Our DFT code, r²SCAN single point, 2 runs (8 atoms): 10 s (225 k-points, light settings) and 15 s (60 k-points, spin-polarised) on 4 vCPUs (AMD EPYC).", "Our DFT code, r²SCAN single point, 2 runs (8 atoms): 10 s (225 k-points, spin-polarised, light settings) and 13 s (576 k-points) on 16 vCPUs (AMD EPYC).", "Our DFT code, r²SCAN relaxation, 2 runs (8 atoms): 18 s (576 k-points, 5 steps) and 19 s (240 k-points, 6 steps) on 16 vCPUs (AMD EPYC).", "Our DFT code, r²SCAN single point with band energies (8 atoms, 288 k-points, bands at 377 k-points): 14 s on 16 vCPUs (AMD EPYC).", "Our DFT code, r²SCAN single point with density of states (8 atoms, 108 k-points, 864-point k-mesh for the density of states): 14 s on 16 vCPUs (AMD EPYC).", "Our DFT code, r²SCAN+SOC single point with density of states (8 atoms, 108 k-points, 864-point k-mesh for the density of states): 36 s on 16 vCPUs (AMD EPYC).", "Together these used 36 vCPU-minutes."]}}